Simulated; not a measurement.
{"formula": "Y3GaSn2", "space_group": "Pnma", "property": "orbital make-up of the electronic states", "method": {"name": "r²SCAN, with Löwdin's projections of the states", "program": "our DFT code", "known_error": "In our tests on 61 crystals, our DFT code and VASP agreed within 0.05 eV on a centre and 1 point on a share nine times in ten, but another choice of orbitals often changes a share by 10 to 60% of itself, and typically moves a centre by 0.1 eV, or by 0.3 for an early metal's d and 0.7 for a metal's p."}, "notes": ["Our DFT code projects the states on free atoms' orbitals, made orthogonal by Löwdin's method, and our own script averages over energy, so counts and shares are approximate.", "A shell's centre is the mean energy of the middle 80% of its filled states, over all its element's atoms, and its marks are the means around their 10% and 90% points. Its count includes its share of the bonds, so a formally empty shell has one too.", "Energies are from the Fermi level, and states are counted down to −17 eV. A shell may have gaps between its marks, so its centre is a mean and needn't be a level. Weight in a distant band can pull a mark far out, and the centre too.", "Densities of states are of both spins, and are converged to about 5%, except beside narrow peaks and in dips. Those at the Fermi level are averaged over about 0.1 eV, so beside a steep edge they take in its tail.", "The rest of the states lies in shells that aren't named, such as most elements' outer s, or in no orbital, as between the atoms. Most metals' empty p shells aren't projected on, so their neighbours' counts and shares take in part of that weight.", "The d shell of Y is wide enough to take in part of the neighbours' states, so its weight in the filled states and at the Fermi level can be too high.", "These states are calculated without spin–orbit coupling, which would split Sn 5p."], "caution": "The crystal's structure or ground state is in some doubt; see the notes after the results.", "structure": {"cell": {"a": 12.182, "b": 4.37, "c": 11.952}, "sites": [["Y", "4c", 0.0535, 0.25, 0.1222], ["Y", "4c", 0.2196, 0.25, 0.7929], ["Y", "4c", 0.3782, 0.25, 0.055], ["Ga", "4c", 0.1316, 0.25, 0.3666], ["Sn", "4c", 0.3127, 0.25, 0.5016], ["Sn", "4c", 0.4922, 0.25, 0.8089]], "relaxed_in": "r²SCAN", "starting_structure": "a calculated one from the Alexandria database"}, "values": {"filled_shells": {"Y 4d": {"electrons_per_atom": 2.1, "centre_eV": -1.84, "lower_mark_eV": -6.2, "upper_mark_eV": -0.3}, "Ga 4s": {"electrons_per_atom": 1.1, "centre_eV": -7.01, "lower_mark_eV": -9.5, "upper_mark_eV": -3.1}, "Ga 4p": {"electrons_per_atom": 2.4, "centre_eV": -3.01, "lower_mark_eV": -7.9, "upper_mark_eV": -0.8}, "Sn 5s": {"electrons_per_atom": 1.3, "centre_eV": -7.71, "lower_mark_eV": -9.3, "upper_mark_eV": -4.6}, "Sn 5p": {"electrons_per_atom": 3.0, "centre_eV": -2.44, "lower_mark_eV": -4.9, "upper_mark_eV": -1.0}}, "states_at_the_fermi_level_per_eV_per_atom": 0.56, "mean_states_per_eV_per_atom_in_ranges_from_the_fermi_level": {"−1.5 to 0 eV": 0.59, "−0.3 to 0 eV": 0.52, "0 to 0.3 eV": 0.6, "0 to 1.5 eV": 0.58}, "shares_at_the_fermi_level_percent": {"Y 4d": 79, "Sn 5p": 7, "Ga 4p": 6, "Ga 4s": 1, "Sn 5s": 1, "the rest": 6}, "states_at_the_fermi_level_per_eV_per_atom_of_its_element": {"Y 4d": 0.89, "Ga 4s": 0.037, "Ga 4p": 0.19, "Sn 5s": 0.01, "Sn 5p": 0.11}}, "ground_state": {"method": "r²SCAN", "program": "our DFT code", "energy_above_hull_meV_per_atom": 90, "magnetic_order": "ferromagnetic", "kind_of_order_is_decided_in_this_method": false}, "notes_on_the_results": {"notes": ["Within 1.5 eV of the Fermi level the density of states, per eV and atom and averaged over about 0.1 eV, is highest (0.76) at −1.10 eV. Within 1.5 eV of the Fermi level it is lowest (0.41) at −0.35 eV.", "The remaining notes are on the crystal's structure and ground state.", "DFT often gives a metal weak moments that the real one lacks, so this one's may not be real."]}, "run_times": {"this_property": ["Our DFT code, r²SCAN single point with density of states, 2 runs (24 atoms, 540-point k-mesh for the density of states, spin-polarised): 10 min (72 k-points) and 13 min (300 k-points) on 16 vCPUs (Intel Xeon)."]}}